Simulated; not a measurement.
{"formula": "Au14GaSb", "space_group": "Amm2", "property": "plasma frequency and Fermi velocity", "method": {"name": "r²SCAN", "program": "The DFT code and BoltzTraP2 26.3.1", "known_error": "In our tests on 28 metals, its plasma frequencies missed the measured ones by 13% in the median and were mostly too high, most of all in the magnets Fe and FeSn, at 1.7 and 2.6 times the measured."}, "notes": ["BoltzTraP2 interpolated the bands from 2178 irreducible k-points. The sums over the Fermi surface are at 300 K, without spin–orbit coupling. The plasma frequency is Drude's, unscreened. All electrons are taken to have one mean free path λ, which isn't calculated. Correlations that make electrons heavier are left out."], "caution": "The crystal's structure or ground state is in some doubt; see the notes after the results.", "values": {"plasma_frequency_eV": 5.43, "rms_fermi_velocity_1e5_m_per_s": 8.5, "resistivity_times_mean_free_path_1e-16_ohm_m2": 15.3, "lowest_plasma_frequency_eV": 5.34, "highest_plasma_frequency_eV": 5.51, "resistivity_times_mean_free_path_along_best_axis_1e-16_ohm_m2": 14.8, "resistivity_times_mean_free_path_along_worst_axis_1e-16_ohm_m2": 16.0}, "structure": {"cell": {"a": 9.114, "b": 7.17, "c": 8.921}, "sites": [["Au", "2a", 0, 0, 0], ["Au", "2a", 0, 0, 0.4664], ["Au", "4c", 0.2325, 0, 0.2289], ["Au", "4c", 0.2687, 0, 0.7313], ["Au", "4d", 0, 0.2186, 0.7331], ["Au", "4e", 0.5, 0.2067, 0.1464], ["Au", "8f", 0.2379, 0.2494, 0.9779], ["Ga", "2b", 0.5, 0, 0.8947], ["Sb", "2b", 0.5, 0, 0.4309]], "relaxed_in": "r²SCAN", "starting_structure": "a calculated one from the Alexandria database"}, "ground_state": {"method": "r²SCAN", "program": "dft", "energy_above_hull_meV_per_atom": 63, "magnetic_order": "none"}, "notes_on_the_results": {"notes": ["The plasma frequency is 5.51 eV along c, 5.44 along a and 5.34 along b, with a root mean square of 5.43. On their own k-mesh, these sums have 0.28 states per eV and atom at the Fermi level.", "The resistivity times λ is 14.8 × 10⁻¹⁶ Ω m² along a, 15.2 along c and 16.0 along b, with a harmonic mean of 15.3.", "The remaining notes are on the crystal's structure and ground state.", "The crystal's relaxation moved far from the starting structure."]}, "run_times": {"this_property": ["r²SCAN single point with band energies, 13 runs (16 atoms, 144 k-points): from 38 s (bands at 55 k-points) to 3.3 min (bands at 544 k-points) on 16 vCPUs (Intel Xeon), summing to 26 min.", "BoltzTraP2, band interpolation and Boltzmann transport, 5 runs (16 atoms, 5 bands): from 6 s (55 irreducible k-points) to 29 s (2,178 irreducible k-points) on 4 vCPUs (AMD EPYC), summing to 57 s.", "Together these used 7.1 vCPU-hours."]}}